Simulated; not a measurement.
{"material": "amorphous SiO₂/largely crystalline HfO₂ with an oxide layer of 50% Dy and 50% La", "family": "dipole layers between amorphous silica and largely crystalline hafnia", "design": {"dopant": "La", "codopant": "Dy", "share": 50}, "added_cations_1e14_per_cm2": {"Dy": 3.63, "La": 3.63}, "method": "Learned potentials made this structure. NEP89 quenched the two films, and PET-MAD relaxed them, and then, with every mass set to 25 u, melted the middle of the stack at 5000 K, held it at 3200 K for 4.5 ps, cooled it to 1400 K in 9 ps and then to 100 K, and relaxed it. r²SCAN in our DFT code at 500 eV (PAW, Γ point, dipole correction) then relaxed it for up to 12 steps, towards 0.12 eV/Å. Atoms tagged 0 stayed where the potentials put them, and those tagged 2 moved as one body. The undoped stacks' and crystalline oxides' values were calculated beforehand in our DFT code, with the same PAW files. A threshold shift is the vacuum step of a blank, which is the same stack with a layer of HfO₂, less this stack's. The learned potential is poor for open 4f shells, so it melted Y in place of Dy, and only the DFT relaxation tells the two apart. There Dy is trivalent, with its 4f electrons held in the core, so their levels are left out of the gap.", "check_against_measurements": "This method missed its check: for six elements, differences between mean shifts were 0.32 V off, where 0.25 was allowed and predicting no change gives 0.44. That supports a large change's direction, and not its size. The other quantities are unchecked. Measured with Dy alone, in other stacks: about −0.25 V from a 1 nm cap, of which an unknown share reached the interface (Van Elshocht et al., Journal of Vacuum Science and Technology B 27, 209, 2009).", "limits": "There is no silicon channel, gate metal or fixed charge, and the layer was put at the interface by hand. The potentials have no explicit long-range electrostatics. PET-MAD's energies favour large dipoles more than r²SCAN's do, so it probably exaggerates differences between layers. The slab's free faces can set its gap. The melt's height is fixed by an assumed volume for each oxide, which the added thickness mostly repeats.", "note": "This is one small glass. Its step scatters from glass to glass by 0.6 to 1.2 V, depending on the layer, so only the mean of many is a prediction. A state's shares are as our DFT code divides it among the atoms, and another division would give other shares.", "caution": "Some of these results are doubtful; see the notes after them.", "zero_of_the_shifts": "The blank only adds HfO₂ to HfO₂, which should shift nothing, yet its vacuum step lies 0.26 ± 0.05 V from that of the stack with no layer, for an unknown cause. So the zero of these shifts is unsure by about that much, and those from the blank were mostly more negative than the measured ones.", "threshold_shift_of_all_cells_V": {"mean": -0.479, "standard_error": 0.073, "cells": 128, "mean_from_the_stack_with_no_layer": -0.215}, "r2SCAN": {"vacuum_step_hafnia_less_silica_eV": -1.831, "slab_gap_eV": 4.028, "highest_filled_state_shares": {"Si": 0.03, "O": 0.95, "Hf": 0.0, "Dy": 0.0, "La": 0.01}, "lowest_empty_state_shares": {"Si": 0.0, "O": 0.39, "Hf": 0.61, "Dy": 0.0, "La": 0.0}, "threshold_shift_V": -0.034, "largest_force_left_eV_per_angstrom": 0.044, "dopants": {"Dy": {"effective_coordination_number": 6.17, "oxygen_bond_angstrom": 2.32, "share_of_its_oxygens_on_Si": 0.4, "share_of_its_oxygens_on_Hf": 0.65}, "La": {"effective_coordination_number": 5.16, "oxygen_bond_angstrom": 2.443, "share_of_its_oxygens_on_Si": 0.83, "share_of_its_oxygens_on_Hf": 0.17}}, "Si_O_Si_bridges": 40, "oxygens_on_one_Si": 16, "O_O_bonds": 0}, "structure_from_the_learned_potentials": {"cell_angstrom": [10.5, 10.5, 30.0], "elements": "Si O O O O Si O Si O O O O O O O O Si O O O O Si Si O Si Si Si Si O O O O O O O O O Si O O O Si Si O O O Si O Si Si Si Si O O Si O O O O O O O Si Si O O Si Si O Si O O O O O O O Hf O O O O O O Hf Hf Hf Hf Hf Hf Hf O O Hf Hf Hf Hf Hf Hf Hf Hf Hf Hf O O O O O Hf O O O Hf O O Hf O O O O O O O O O O O O O Hf O O Hf O O O O O Hf O O O O O O Dy La O Dy O La O Dy La O Dy O O O La O O O O", "tags": "00000110011001011111111110001000100000011011111001110100100101001111111022111212111212111222212111111221221221112122111222122212221122221112211211111111111111111111", "positions_angstrom": [[9.438, 1.567, 7.618], [3.667, 6.087, 7.778], [10.252, 8.343, 5.998], [7.912, 2.169, 7.771], [0.241, 3.894, 8.9], [0.129, 8.563, 12.116], [7.168, 6.158, 14.411], [0.986, 3.529, 7.526], [6.335, 0.138, 7.533], [6.699, 5.547, 11.608], [5.711, 0.376, 11.599], [3.45, 8.221, 9.301], [4.907, 9.695, 5.641], [0.755, 5.505, 13.715], [9.073, 8.654, 8.497], [2.87, 5.055, 12.208], [1.42, 5.88, 12.293], [6.806, 2.799, 11.72], [0.464, 5.14, 11.175], [7.657, 9.355, 12.834], [5.344, 9.821, 13.886], [6.202, 6.923, 10.899], [7.981, 4.759, 14.417], [1.421, 7.493, 11.989], [9.991, 4.868, 9.913], [6.342, 1.71, 7.888], [2.511, 9.424, 8.711], [1.383, 8.343, 6.201], [10.395, 8.709, 13.724], [2.467, 2.821, 7.649], [5.47, 8.047, 7.581], [5.261, 2.635, 7.072], [8.553, 4.31, 12.942], [9.355, 0.16, 6.838], [1.267, 4.969, 6.852], [10.402, 2.577, 6.762], [9.43, 6.233, 9.238], [3.481, 10.419, 6.053], [10.253, 1.352, 9.012], [1.907, 10.482, 9.741], [5.154, 6.392, 9.803], [2.72, 5.62, 6.531], [4.459, 9.046, 15.09], [4.738, 4.015, 13.76], [5.849, 1.881, 9.438], [5.577, 8.049, 11.907], [3.565, 3.6, 12.715], [7.583, 8.795, 6.253], [6.082, 9.27, 6.718], [5.611, 1.915, 11.024], [6.137, 9.528, 12.457], [8.88, 7.65, 9.742], [2.229, 6.995, 5.768], [0.728, 2.01, 11.294], [9.071, 9.065, 6.909], [2.196, 9.582, 5.483], [8.806, 1.99, 17.228], [1.453, 8.596, 7.807], [3.56, 4.339, 5.865], [7.298, 7.669, 10.004], [3.37, 10.364, 7.693], [0.141, 10.023, 11.385], [4.518, 7.212, 8.59], [3.714, 2.834, 6.552], [9.184, 4.659, 15.517], [8.644, 4.092, 10.397], [8.993, 0.955, 15.934], [7.608, 4.197, 11.614], [2.554, 2.65, 13.519], [0.586, 0.747, 10.348], [4.256, 2.694, 11.492], [3.457, 1.497, 5.622], [0.303, 9.848, 22.491], [3.808, 2.074, 22.699], [0.236, 3.48, 18.893], [5.464, 5.326, 16.635], [3.504, 1.066, 19.554], [7.306, 0.602, 24.08], [5.577, 5.862, 20.164], [7.302, 9.847, 22.492], [5.905, 0.341, 19.683], [2.026, 6.152, 20.513], [3.47, 5.923, 18.393], [5.554, 7.008, 24.51], [7.335, 4.779, 20.342], [3.806, 0.6, 24.078], [9.25, 2.136, 19.216], [7.308, 9.509, 20.327], [1.996, 7.453, 18.711], [2.054, 8.439, 22.975], [9.055, 3.192, 22.995], [9.053, 4.566, 24.464], [2.056, 1.752, 24.515], [9.116, 7.139, 18.502], [5.555, 8.438, 22.975], [0.118, 9.802, 20.376], [2.01, 2.379, 19.005], [5.365, 2.191, 19.216], [3.729, 4.292, 17.082], [3.747, 5.04, 20.445], [3.97, 9.745, 20.281], [7.304, 5.858, 24.09], [3.804, 5.859, 24.089], [5.552, 8.605, 20.901], [9.054, 7.007, 24.51], [5.553, 9.813, 24.442], [7.307, 3.077, 19.069], [2.052, 4.566, 24.464], [5.556, 3.19, 22.996], [3.815, 8.517, 18.74], [9.298, 7.196, 16.555], [5.361, 2.652, 17.17], [0.304, 5.858, 24.088], [5.564, 3.353, 20.89], [3.803, 4.598, 22.51], [0.306, 0.602, 24.078], [10.12, 1.48, 14.891], [8.77, 0.456, 20.158], [0.59, 0.95, 19.292], [0.304, 4.6, 22.509], [5.554, 4.566, 24.464], [7.305, 4.6, 22.509], [2.057, 8.988, 20.692], [0.305, 2.077, 22.7], [9.058, 9.811, 24.443], [2.053, 7.008, 24.509], [1.672, 7.8, 16.745], [3.805, 7.322, 22.693], [0.304, 7.321, 22.692], [9.055, 8.437, 22.975], [9.072, 5.931, 20.369], [9.086, 3.403, 20.863], [2.057, 3.19, 22.995], [9.056, 1.75, 24.517], [7.304, 7.321, 22.692], [7.307, 2.076, 22.701], [9.594, 9.994, 16.366], [7.56, 5.67, 18.39], [0.329, 4.916, 20.343], [5.558, 1.751, 24.517], [2.056, 9.813, 24.444], [2.014, 3.513, 20.821], [9.056, 8.564, 20.906], [3.8, 9.847, 22.49], [3.697, 10.323, 15.722], [5.562, 7.074, 18.107], [1.288, 9.647, 15.462], [7.42, 8.364, 18.682], [0.62, 5.94, 15.906], [0.445, 5.986, 18.428], [5.447, 1.746, 14.89], [2.368, 2.766, 17.132], [7.368, 3.966, 16.999], [8.06, 8.583, 14.99], [0.179, 8.526, 18.884], [4.763, 6.094, 14.623], [2.828, 5.288, 15.689], [5.558, 8.166, 15.971], [7.481, 0.642, 15.374], [0.31, 2.95, 13.273], [9.503, 7.823, 11.212], [3.818, 3.572, 19.074], [3.497, 7.953, 14.419], [7.037, 3.498, 14.902]]}, "structure_after_r2SCAN": {"cell_angstrom": [10.5, 10.5, 30.0], "elements": "Si O O O O Si O Si O O O O O O O O Si O O O O Si Si O Si Si Si Si O O O O O O O O O Si O O O Si Si O O O Si O Si Si Si Si O O Si O O O O O O O Si Si O O Si Si O Si O O O O O O O Hf O O O O O O Hf Hf Hf Hf Hf Hf Hf O O Hf Hf Hf Hf Hf Hf Hf Hf Hf Hf O O O O O Hf O O O Hf O O Hf O O O O O O O O O O O O O Hf O O Hf O O O O O Hf O O O O O O Dy La O Dy O La O Dy La O Dy O O O La O O O O", "tags": "00000110011001011111111110001000100000011011111001110100100101001111111022111212111212111222212111111221221221112122111222122212221122221112211211111111111111111111", "positions_angstrom": [[9.438, 1.567, 7.618], [3.667, 6.087, 7.778], [10.252, 8.343, 5.998], [7.912, 2.169, 7.771], [0.241, 3.894, 8.9], [0.107, 8.624, 12.07], [7.176, 6.358, 14.321], [0.986, 3.529, 7.526], [6.335, 0.138, 7.533], [6.705, 5.596, 11.586], [5.645, 0.476, 11.594], [3.45, 8.221, 9.301], [4.907, 9.695, 5.641], [0.773, 5.639, 13.657], [9.073, 8.654, 8.497], [2.888, 5.204, 12.131], [1.426, 5.991, 12.227], [6.81, 2.859, 11.746], [0.474, 5.176, 11.155], [7.696, 9.501, 12.701], [5.455, 9.916, 13.873], [6.198, 6.974, 10.89], [7.993, 4.963, 14.352], [1.418, 7.591, 11.895], [9.994, 4.873, 9.902], [6.342, 1.71, 7.888], [2.511, 9.424, 8.711], [1.383, 8.343, 6.201], [10.405, 8.773, 13.685], [2.467, 2.821, 7.649], [5.47, 8.047, 7.581], [5.261, 2.635, 7.072], [8.585, 4.458, 12.904], [9.355, 0.16, 6.838], [1.267, 4.969, 6.852], [10.402, 2.577, 6.762], [9.43, 6.233, 9.238], [3.481, 10.419, 6.053], [10.253, 1.352, 9.012], [1.911, 10.471, 9.75], [5.146, 6.409, 9.818], [2.72, 5.62, 6.531], [4.474, 9.212, 15.029], [4.757, 4.202, 13.68], [5.873, 1.926, 9.435], [5.594, 8.127, 11.89], [3.589, 3.766, 12.645], [7.583, 8.795, 6.253], [6.082, 9.27, 6.718], [5.609, 2.009, 11.007], [6.156, 9.628, 12.399], [8.872, 7.652, 9.733], [2.229, 6.995, 5.768], [0.805, 2.044, 11.255], [9.071, 9.065, 6.909], [2.196, 9.582, 5.483], [8.817, 2.206, 17.127], [1.453, 8.596, 7.807], [3.56, 4.339, 5.865], [7.291, 7.69, 9.976], [3.37, 10.364, 7.693], [0.091, 10.078, 11.35], [4.518, 7.212, 8.59], [3.714, 2.834, 6.552], [9.165, 4.887, 15.481], [8.656, 4.086, 10.396], [9.019, 1.154, 15.857], [7.618, 4.255, 11.603], [2.59, 2.819, 13.465], [0.602, 0.776, 10.329], [4.275, 2.842, 11.434], [3.457, 1.497, 5.622], [0.298, 10.082, 22.382], [3.802, 2.308, 22.59], [0.228, 3.697, 18.802], [5.475, 5.521, 16.551], [3.5, 1.287, 19.446], [7.3, 0.836, 23.971], [5.57, 6.077, 20.077], [7.296, 10.082, 22.384], [5.889, 0.548, 19.568], [2.017, 6.376, 20.418], [3.457, 6.133, 18.296], [5.548, 7.243, 24.402], [7.328, 4.989, 20.236], [3.8, 0.834, 23.969], [9.251, 2.348, 19.113], [7.3, 9.732, 20.21], [1.992, 7.674, 18.612], [2.049, 8.673, 22.866], [9.049, 3.426, 22.886], [9.047, 4.8, 24.355], [2.05, 1.986, 24.406], [9.106, 7.35, 18.397], [5.549, 8.673, 22.866], [0.11, 10.019, 20.263], [2.006, 2.6, 18.91], [5.356, 2.399, 19.101], [3.73, 4.512, 16.978], [3.739, 5.256, 20.335], [3.971, 9.965, 20.163], [7.298, 6.092, 23.981], [3.798, 6.093, 23.98], [5.549, 8.828, 20.798], [9.048, 7.242, 24.401], [5.547, 10.047, 24.333], [7.3, 3.285, 18.973], [2.047, 4.8, 24.355], [5.55, 3.425, 22.887], [3.812, 8.729, 18.64], [9.297, 7.408, 16.465], [5.362, 2.844, 17.064], [0.298, 6.092, 23.979], [5.559, 3.565, 20.785], [3.797, 4.833, 22.401], [0.3, 0.836, 23.969], [10.156, 1.656, 14.812], [8.768, 0.667, 20.042], [0.586, 1.168, 19.192], [0.298, 4.834, 22.4], [5.548, 4.801, 24.355], [7.299, 4.835, 22.4], [2.053, 9.216, 20.589], [0.299, 2.311, 22.591], [9.052, 10.045, 24.334], [2.047, 7.242, 24.4], [1.666, 8.005, 16.657], [3.799, 7.556, 22.584], [0.298, 7.556, 22.583], [9.049, 8.672, 22.866], [9.068, 6.144, 20.275], [9.075, 3.613, 20.764], [2.051, 3.425, 22.886], [9.05, 1.985, 24.408], [7.298, 7.556, 22.583], [7.301, 2.31, 22.592], [9.611, 10.196, 16.294], [7.549, 5.883, 18.302], [0.324, 5.142, 20.235], [5.552, 1.985, 24.408], [2.05, 10.048, 24.335], [2.016, 3.739, 20.721], [9.046, 8.789, 20.804], [3.794, 10.081, 22.381], [3.717, 10.51, 15.619], [5.562, 7.277, 18.014], [1.298, 9.849, 15.347], [7.416, 8.574, 18.582], [0.61, 6.141, 15.82], [0.441, 6.193, 18.328], [5.486, 1.922, 14.769], [2.336, 3.015, 17.046], [7.358, 4.171, 16.911], [8.058, 8.781, 14.895], [0.171, 8.729, 18.793], [4.775, 6.282, 14.53], [2.855, 5.529, 15.596], [5.535, 8.336, 15.946], [7.521, 0.848, 15.269], [0.344, 3.085, 13.172], [9.48, 7.842, 11.208], [3.822, 3.788, 18.97], [3.512, 8.14, 14.331], [7.038, 3.705, 14.814]]}, "notes_on_the_results": {"known_limit": "Where our DFT code holds a lanthanide's 4f shell in the core, it uses pslibrary's PAW files with an added f projector. That projector was set by agreement with VASP, so a repeat in VASP isn't wholly independent. "}, "run_times": ["melt and quench of 2 cells with the learned potential PET-MAD, 64 runs (164 atoms): 2,774 to 5,912 s each on 4 vCPUs (AMD EPYC, Intel Xeon).", "r²SCAN relaxation in our DFT code, 128 runs (164 atoms): 111 to 2,070 s each on 16 vCPUs (AMD EPYC, Intel Xeon).", "HSE06 single point in our DFT code, 4 runs (164 atoms): 469 to 1,177 s each on 16 vCPUs (AMD EPYC, Intel Xeon)."]}